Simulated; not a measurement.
{"formula": "TlMo3O8", "space_group": "C2/m", "property": "orbital make-up of the electronic states", "method": {"name": "r²SCAN+U (U = 2.7 eV on Mo), with Löwdin's projections of the states", "program": "our DFT code", "known_error": "In our tests on eleven compounds of Cr to Ni, VASP's U, which acts on other orbitals than our DFT code's, gave the d states 1 to 9 points more of the valence edge, in one made the lowest empty state another band's, and moved the d states' centre up by up to 0.4 eV and the anion's p down by up to 0.6 in the five where those were compared, while another choice of orbitals often changes a share by 10 to 60% of itself."}, "notes": ["Our DFT code projects the states on free atoms' orbitals, made orthogonal by Löwdin's method, and our own script averages over energy, so counts and shares are approximate.", "A shell's centre is the mean energy of the middle 80% of its filled states, over all its element's atoms, and its marks are the means around their 10% and 90% points. Its count includes its share of the bonds, so a formally empty shell has one too.", "What a shell has below the lowest energy that is counted, as in the 2s bands of N, O and F, is left out, so its count can be short.", "Energies are from the valence-band top, and states are counted down to −12 eV, or −17 for Tl 6s. A shell may have gaps between its marks, so its centre is a mean and needn't be a level. Weight in a distant band can pull a mark far out, and the centre too.", "The U lowers the filled states of the shell that it acts on and raises the empty ones, so these figures depend on its size.", "The shares of the highest filled and the lowest empty state are means over any states that are degenerate with them. Those within 0.3 eV can differ, since a flatter band nearby can outweigh that state.", "The rest of the states lies in shells that aren't named, such as most elements' outer s, or in no orbital, as between the atoms. Most metals' empty p shells aren't projected on, so their neighbours' counts and shares take in part of that weight.", "These states are calculated without spin–orbit coupling, which would split Tl 6p.", "The remaining notes are on the crystal's structure and ground state.", "The gap in r²SCAN+U may be too narrow, but a U on Mo or W can also open a gap in a crystal that is really a metal.", "r²SCAN+U can choose the wrong magnetic order, or give one to a crystal that really has none."], "caution": "The crystal's structure or ground state is in some doubt; see the notes after the results.", "values": {"filled_shells": {"Tl 6s": {"electrons_per_atom": 1.9, "centre_eV": -3.46, "lower_mark_eV": -6.0, "upper_mark_eV": -1.8}, "Tl 6p": {"electrons_per_atom": 0.4, "centre_eV": -4.02, "lower_mark_eV": -5.8, "upper_mark_eV": -2.0}, "Mo 4d": {"electrons_per_atom": 3.6, "centre_eV": -4.52, "lower_mark_eV": -6.2, "upper_mark_eV": -0.3}, "O 2p": {"electrons_per_atom": 4.8, "centre_eV": -3.76, "lower_mark_eV": -6.0, "upper_mark_eV": -2.1}}, "shares_within_0.3_eV_of_the_valence_band_top_percent": {"Mo 4d": 62, "O 2p": 35, "Tl 6p": 1, "the rest": 3}, "shares_within_0.3_eV_of_the_conduction_band_bottom_percent": {"Mo 4d": 68, "O 2p": 24, "Tl 6p": 3, "the rest": 5}, "shares_of_the_highest_filled_state_percent": {"Mo 4d": 59, "O 2p": 37, "the rest": 3}, "shares_of_the_lowest_empty_state_percent": {"Mo 4d": 75, "O 2p": 19, "the rest": 6}}, "structure": {"cell": {"a": 9.557, "b": 5.903, "c": 7.784, "beta": 91.81}, "sites": [["Tl", "2a", 0, 0, 0], ["Mo", "2c", 0, 0, 0.5], ["Mo", "4i", 0.3589, 0, 0.7223], ["O", "4i", 0.2073, 0, 0.5865], ["O", "4i", 0.3151, 0, 0.9353], ["O", "8j", 0.0403, 0.2497, 0.3167]], "relaxed_in": "r²SCAN+U (U = 2.7 eV on Mo)", "starting_structure": "a guess, made by putting other elements into another crystal's structure, and relaxing or resizing it with learned potentials"}, "ground_state": {"method": "r²SCAN+U", "program": "our DFT code", "energy_above_hull_meV_per_atom": 12, "magnetic_order": "antiferromagnetic"}, "notes_on_the_results": {"notes": ["The remaining notes are on the crystal's structure and ground state.", "In its magnetic order, a distortion shifts atoms by up to 0.01 Å, which is averaged out in the structure that is given."]}, "run_times": {"this_property": ["Our DFT code, r²SCAN+U single point with density of states (24 atoms, 60 k-points, 420-point k-mesh for the density of states, spin-polarised): 2.0 min on 16 vCPUs (AMD EPYC)."]}}